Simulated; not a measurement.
{"material": "amorphous SiO₂/largely crystalline HfO₂ with an oxide layer of 75% Ti and 25% Ce", "family": "dipole layers between amorphous silica and largely crystalline hafnia", "design": {"dopant": "Ti", "codopant": "Ce", "share": 25}, "added_cations_1e14_per_cm2": {"Ce": 1.81, "Ti": 5.44}, "method": "Learned potentials made this structure. NEP89 quenched the two films, and PET-MAD relaxed them, and then, with every mass set to 25 u, melted the middle of the stack at 5000 K, held it at 3200 K for 4.5 ps, cooled it to 1400 K in 9 ps and then to 100 K, and relaxed it. r²SCAN at 500 eV (PAW, Γ point, dipole correction) then relaxed it for up to 12 steps, towards 0.12 eV/Å. Atoms tagged 0 stayed where the potentials put them, and those tagged 2 moved as one body. The undoped stacks' and crystalline oxides' values were calculated beforehand in the DFT code, with the same PAW files. A threshold shift is the vacuum step of a blank, which is the same stack with a layer of HfO₂, less this stack's.", "check_against_measurements": "This method missed its check: for six elements, differences between mean shifts were 0.32 V off, where 0.25 was allowed and predicting no change gives 0.44. That supports a large change's direction, and not its size. The other quantities are unchecked. No measured shift was compared for Ce. Measured with Ti alone, in other stacks: about +0.25 V for 1 nm of its oxide (Maeng et al., Applied Physics Letters 96, 082905, 2010).", "limits": "There is no silicon channel, gate metal or fixed charge, and the layer was put at the interface by hand. The potentials have no explicit long-range electrostatics. PET-MAD's energies favour large dipoles more than r²SCAN's do, so it probably exaggerates differences between layers. The slab's free faces can set its gap. The melt's height is fixed by an assumed volume for each oxide, which the added thickness mostly repeats.", "note": "This is one small glass. Its step scatters from glass to glass by 0.6 to 1.2 V, depending on the layer, so only the mean of many is a prediction. A state's shares are as the DFT code divides it among the atoms, and another division would give other shares.", "zero_of_the_shifts": "The blank only adds HfO₂ to HfO₂, which should shift nothing, yet its vacuum step lies 0.26 ± 0.05 V from that of the stack with no layer, for an unknown cause. So the zero of these shifts is unsure by about that much, and those from the blank were mostly more negative than the measured ones.", "threshold_shift_of_all_cells_V": {"mean": -0.278, "standard_error": 0.061, "cells": 122, "mean_from_the_stack_with_no_layer": -0.015}, "r2SCAN": {"vacuum_step_hafnia_less_silica_eV": -1.118, "slab_gap_eV": 1.553, "highest_filled_state_shares": {"Si": 0.0, "O": 0.95, "Hf": 0.04, "Ce": 0.0, "Ti": 0.0}, "lowest_empty_state_shares": {"Si": 0.0, "O": 0.04, "Hf": 0.0, "Ce": 0.96, "Ti": 0.01}, "threshold_shift_V": -0.799, "largest_force_left_eV_per_angstrom": 0.099, "dopants": {"Ce": {"effective_coordination_number": 5.53, "oxygen_bond_angstrom": 2.281, "share_of_its_oxygens_on_Si": 0.23, "share_of_its_oxygens_on_Hf": 0.54}, "Ti": {"effective_coordination_number": 4.18, "oxygen_bond_angstrom": 1.876, "share_of_its_oxygens_on_Si": 0.32, "share_of_its_oxygens_on_Hf": 0.45}}, "Si_O_Si_bridges": 43, "oxygens_on_one_Si": 10, "O_O_bonds": 0}, "structure_from_the_learned_potentials": {"cell_angstrom": [10.5, 10.5, 29.0], "elements": "Si Si O O Si O Si O O O O O Si O O O Si O O O O Si O O Si O O O O O Si O O O O O O Si O O Si O O O Si O O O O O O Si O Si O O O Si O Si Si O Si Si Si Si Si O Si O Si O O O O Hf O Hf O O Hf O O Hf Hf Hf O Hf Hf O Hf O O O O O O O O Hf Hf O O O Hf Hf O Hf O O O O O Hf O O Hf Hf O O O Hf O O O O O Hf O O O Hf Hf O O O O Hf Hf Hf O O O O O Ce O O Ti O O Ti O O O O Ti O O O O O Ti O Ti O Ti Ce", "tags": "111011001010100101001111001110011000111011100111001000000111101000000110222122221111121121111222212122212212221121122211112111211122212211212121111111111111111111111111", "positions_angstrom": [[0.453, 8.361, 10.614], [10.139, 2.329, 11.975], [9.602, 7.95, 9.792], [8.092, 8.083, 7.743], [0.204, 2.926, 9.08], [7.03, 5.818, 13.339], [3.524, 4.917, 7.768], [3.116, 3.634, 6.824], [1.52, 9.355, 9.86], [4.098, 6.416, 5.276], [4.1, 3.133, 11.338], [0.769, 2.7, 5.847], [0.101, 0.978, 14.377], [2.774, 8.664, 6.246], [2.64, 6.227, 7.409], [7.683, 1.405, 9.668], [5.498, 5.743, 5.909], [10.24, 4.385, 9.766], [1.29, 6.825, 5.321], [4.812, 10.078, 5.84], [3.894, 8.429, 10.381], [3.373, 4.525, 10.899], [1.151, 6.98, 11.059], [3.528, 0.551, 10.687], [6.309, 0.128, 6.035], [5.06, 5.32, 7.415], [5.885, 7.746, 11.867], [4.203, 5.861, 11.262], [3.239, 4.514, 9.286], [6.863, 2.955, 7.478], [2.055, 2.389, 6.803], [5.172, 2.022, 9.226], [3.417, 7.712, 12.961], [10.346, 6.828, 7.662], [1.585, 2.335, 8.362], [8.13, 5.674, 8.756], [0.62, 1.423, 12.881], [9.056, 9.416, 12.741], [5.944, 1.303, 11.628], [6.619, 6.899, 5.852], [7.503, 1.05, 11.245], [0.063, 2.028, 10.427], [9.097, 5.878, 11.446], [3.594, 10.123, 8.276], [2.75, 7.057, 6.015], [7.438, 1.309, 15.773], [7.552, 4.056, 10.865], [8.268, 8.089, 13.2], [6.418, 1.572, 5.275], [9.166, 7.465, 5.421], [7.984, 10.09, 11.712], [3.431, 10.082, 6.669], [10.021, 4.987, 5.91], [7.791, 7.989, 6.135], [2.642, 0.963, 6.305], [6.151, 4.342, 5.301], [6.517, 0.387, 7.62], [4.287, 7.449, 11.625], [10.424, 9.132, 11.944], [3.118, 9.73, 9.797], [4.635, 1.74, 10.731], [9.66, 3.036, 7.83], [8.717, 4.959, 10.145], [9.029, 7.041, 8.582], [10.364, 6.546, 6.051], [6.956, 3.012, 5.845], [6.589, 1.735, 8.505], [8.534, 3.008, 5.448], [9.867, 3.431, 6.256], [1.941, 4.476, 11.639], [6.792, 7.432, 13.153], [7.341, 9.453, 5.582], [6.086, 7.424, 23.718], [8.478, 9.173, 21.711], [3.278, 0.423, 23.666], [3.129, 2.114, 19.546], [5.757, 2.174, 21.908], [9.895, 0.42, 22.197], [6.085, 0.424, 23.719], [3.228, 9.174, 21.709], [9.349, 6.793, 16.419], [9.511, 10.26, 14.08], [9.779, 3.992, 20.12], [1.55, 4.903, 18.107], [8.489, 3.169, 15.983], [7.229, 9.173, 23.296], [4.594, 7.778, 19.845], [5.795, 3.386, 18.457], [4.644, 7.423, 22.192], [7.332, 4.164, 19.515], [8.593, 2.384, 19.53], [9.641, 10.059, 17.484], [5.926, 7.901, 14.476], [5.757, 5.673, 21.906], [3.228, 2.174, 21.71], [0.836, 0.42, 23.722], [3.228, 5.676, 21.71], [5.605, 10.17, 16.924], [8.526, 3.924, 23.671], [5.266, 9.484, 18.815], [1.981, 5.67, 23.297], [6.085, 3.924, 23.72], [0.506, 9.172, 21.909], [0.829, 9.109, 18.994], [7.231, 5.672, 23.297], [1.981, 2.171, 23.297], [9.246, 2.861, 17.714], [7.23, 2.172, 23.297], [0.836, 3.921, 23.725], [3.276, 3.923, 23.665], [4.143, 2.216, 15.208], [4.421, 0.348, 19.982], [8.478, 2.174, 21.712], [7.796, 10.058, 16.758], [7.901, 6.421, 17.812], [3.278, 7.424, 23.668], [9.893, 7.421, 22.197], [4.645, 3.924, 22.193], [6.887, 1.69, 18.764], [2.333, 6.489, 19.311], [4.546, 3.508, 20.049], [2.382, 8.333, 19.913], [0.506, 5.671, 21.91], [4.042, 2.525, 17.759], [0.611, 7.928, 16.181], [9.625, 0.622, 20.1], [0.505, 2.172, 21.912], [1.434, 9.625, 17.004], [3.185, 8.943, 18.199], [9.574, 7.423, 20.098], [0.837, 7.421, 23.722], [1.982, 9.17, 23.296], [9.894, 3.921, 22.198], [5.516, 0.135, 14.354], [8.527, 7.424, 23.671], [8.527, 0.422, 23.669], [4.404, 5.664, 14.948], [8.755, 5.62, 19.477], [4.645, 0.425, 22.194], [9.291, 9.314, 19.422], [5.756, 9.174, 21.906], [6.463, 3.611, 16.449], [8.478, 5.675, 21.712], [3.136, 9.076, 15.581], [6.955, 3.185, 13.816], [2.539, 6.876, 14.755], [1.282, 0.596, 15.442], [5.101, 5.335, 17.993], [7.917, 4.279, 12.679], [9.844, 2.271, 14.916], [9.92, 3.852, 12.56], [0.508, 5.558, 12.049], [8.693, 5.164, 15.455], [7.348, 9.36, 18.723], [8.105, 8.312, 15.974], [0.795, 6.108, 13.721], [2.715, 2.102, 16.443], [2.721, 6.158, 16.925], [1.78, 3.474, 19.399], [2.166, 0.936, 17.87], [10.277, 5.712, 17.965], [5.14, 7.724, 17.006], [4.042, 6.752, 18.123], [8.541, 1.962, 12.104], [5.871, 1.879, 14.812], [1.78, 3.588, 16.53], [4.929, 9.234, 15.416], [6.147, 5.843, 15.883]]}, "structure_after_r2SCAN": {"cell_angstrom": [10.5, 10.5, 29.0], "elements": "Si Si O O Si O Si O O O O O Si O O O Si O O O O Si O O Si O O O O O Si O O O O O O Si O O Si O O O Si O O O O O O Si O Si O O O Si O Si Si O Si Si Si Si Si O Si O Si O O O O Hf O Hf O O Hf O O Hf Hf Hf O Hf Hf O Hf O O O O O O O O Hf Hf O O O Hf Hf O Hf O O O O O Hf O O Hf Hf O O O Hf O O O O O Hf O O O Hf Hf O O O O Hf Hf Hf O O O O O Ce O O Ti O O Ti O O O O Ti O O O O O Ti O Ti O Ti Ce", "tags": "111011001010100101001111001110011000111011100111001000000111101000000110222122221111121121111222212122212212221121122211112111211122212211212121111111111111111111111111", "positions_angstrom": [[0.51, 8.255, 10.577], [10.172, 2.206, 11.925], [9.616, 7.921, 9.797], [8.092, 8.083, 7.743], [0.21, 2.908, 9.063], [7.027, 5.673, 13.196], [3.524, 4.917, 7.768], [3.116, 3.634, 6.824], [1.549, 9.288, 9.846], [4.098, 6.416, 5.276], [4.151, 3.043, 11.347], [0.769, 2.7, 5.847], [0.156, 0.794, 14.256], [2.774, 8.664, 6.246], [2.64, 6.227, 7.409], [7.708, 1.378, 9.632], [5.498, 5.743, 5.909], [10.288, 4.371, 9.751], [1.29, 6.825, 5.321], [4.812, 10.078, 5.84], [3.916, 8.321, 10.274], [3.414, 4.425, 10.882], [1.199, 6.848, 10.936], [3.576, 0.445, 10.704], [6.309, 0.128, 6.035], [5.06, 5.32, 7.415], [5.928, 7.649, 11.722], [4.247, 5.758, 11.24], [3.261, 4.463, 9.274], [6.863, 2.955, 7.478], [2.055, 2.389, 6.803], [5.178, 1.982, 9.234], [3.463, 7.65, 12.862], [10.346, 6.828, 7.662], [1.585, 2.335, 8.362], [8.13, 5.674, 8.756], [0.665, 1.25, 12.761], [9.096, 9.272, 12.643], [5.997, 1.181, 11.601], [6.619, 6.899, 5.852], [7.555, 0.946, 11.184], [0.042, 1.966, 10.362], [9.13, 5.803, 11.422], [3.594, 10.123, 8.276], [2.75, 7.057, 6.015], [7.49, 1.112, 15.602], [7.627, 3.95, 10.798], [8.277, 7.957, 13.063], [6.418, 1.572, 5.275], [9.166, 7.465, 5.421], [8.082, 9.979, 11.574], [3.431, 10.082, 6.669], [10.021, 4.987, 5.91], [7.791, 7.989, 6.135], [2.642, 0.963, 6.305], [6.151, 4.342, 5.301], [6.517, 0.387, 7.62], [4.321, 7.358, 11.526], [10.509, 8.962, 11.948], [3.144, 9.66, 9.776], [4.67, 1.645, 10.736], [9.66, 3.036, 7.83], [8.743, 4.918, 10.105], [9.029, 7.041, 8.582], [10.364, 6.546, 6.051], [6.956, 3.012, 5.845], [6.589, 1.735, 8.505], [8.534, 3.008, 5.448], [9.867, 3.431, 6.256], [1.98, 4.356, 11.61], [6.818, 7.284, 13.005], [7.341, 9.453, 5.582], [6.207, 7.185, 23.523], [8.6, 8.934, 21.516], [3.4, 0.184, 23.471], [3.236, 1.883, 19.37], [5.878, 1.935, 21.712], [10.016, 0.181, 22.001], [6.207, 0.185, 23.524], [3.35, 8.936, 21.514], [9.43, 6.561, 16.216], [9.525, 10.104, 14.0], [9.902, 3.763, 19.913], [1.623, 4.665, 17.931], [8.546, 2.96, 15.84], [7.351, 8.934, 23.101], [4.69, 7.534, 19.659], [5.908, 3.142, 18.286], [4.765, 7.185, 21.997], [7.447, 3.915, 19.326], [8.715, 2.144, 19.339], [9.723, 9.828, 17.298], [5.95, 7.696, 14.332], [5.878, 5.434, 21.711], [3.349, 1.936, 21.514], [0.958, 0.181, 23.527], [3.349, 5.438, 21.514], [5.684, 9.928, 16.749], [8.648, 3.686, 23.475], [5.357, 9.25, 18.645], [2.103, 5.432, 23.102], [6.207, 3.686, 23.525], [0.628, 8.933, 21.714], [0.917, 8.885, 18.839], [7.352, 5.434, 23.102], [2.103, 1.932, 23.101], [9.377, 2.635, 17.525], [7.352, 1.934, 23.102], [0.957, 3.683, 23.529], [3.398, 3.684, 23.47], [4.215, 1.976, 15.022], [4.533, 0.123, 19.797], [8.599, 1.936, 21.517], [7.881, 9.832, 16.577], [7.986, 6.178, 17.61], [3.399, 7.185, 23.473], [10.015, 7.182, 22.002], [4.766, 3.686, 21.997], [7.015, 1.444, 18.55], [2.416, 6.252, 19.115], [4.668, 3.26, 19.866], [2.466, 8.088, 19.742], [0.627, 5.432, 21.715], [4.159, 2.269, 17.58], [0.699, 7.699, 16.047], [9.722, 0.373, 19.906], [0.627, 1.933, 21.716], [1.5, 9.421, 16.866], [3.266, 8.721, 18.045], [9.678, 7.176, 19.899], [0.959, 7.182, 23.526], [2.104, 8.931, 23.1], [10.015, 3.682, 22.002], [5.598, -0.098, 14.184], [8.648, 7.185, 23.476], [8.648, 0.183, 23.474], [4.43, 5.437, 14.72], [8.857, 5.378, 19.282], [4.767, 0.186, 21.998], [9.37, 9.068, 19.24], [5.878, 8.935, 21.711], [6.537, 3.424, 16.293], [8.599, 5.437, 21.516], [3.17, 8.892, 15.439], [6.998, 3.048, 13.712], [2.61, 6.702, 14.631], [1.328, 0.389, 15.303], [5.181, 5.095, 17.807], [7.977, 4.145, 12.621], [9.909, 2.102, 14.766], [9.97, 3.732, 12.489], [0.536, 5.45, 11.959], [8.712, 4.952, 15.231], [7.432, 9.112, 18.525], [8.17, 8.077, 15.803], [0.797, 6.01, 13.63], [2.81, 1.88, 16.286], [2.802, 5.907, 16.744], [1.925, 3.277, 19.239], [2.252, 0.723, 17.722], [10.352, 5.457, 17.743], [5.164, 7.478, 16.783], [4.126, 6.507, 17.95], [8.578, 1.84, 12.078], [5.935, 1.65, 14.622], [1.878, 3.362, 16.359], [4.968, 9.029, 15.258], [6.193, 5.615, 15.684]]}, "run_times": ["melt and quench of 2 cells with the learned potential PET-MAD, 64 runs (168 atoms): 2,931 to 5,860 s each on 4 vCPUs (AMD EPYC).", "r²SCAN relaxation, 128 runs (168 atoms): 215 to 11,271 s each on 16 vCPUs (AMD EPYC, Intel Xeon).", "HSE06 single point, 4 runs (168 atoms): 455 to 694 s each on 16 vCPUs (AMD EPYC)."]}